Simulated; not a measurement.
{"formula": "CH6N2O3", "space_group": "Pbcn", "property": "effective masses", "method": {"name": "r²SCAN+rVV10 without spin–orbit coupling or phonons, as the bare bands' conductivity masses, averaged over each edge's carriers at 300 K", "program": "The DFT code and BoltzTraP2 26.3.1"}, "notes": ["A carrier's mass is the harmonic mean over directions.", "The distance to the next band is the least at one k-point, among the states within 0.1 eV of the edge.", "Values are capped at 50 mₑ. A heavier mass is only rough, and the interpolation's noise can make it far too light.", "Coordinates of k are in the reciprocal axes of the conventional cell.", "The remaining notes are on the crystal's structure and ground state.", "In a crystal of molecules, the gap in r²SCAN+rVV10 was typically 35 to 45% narrower than by G₀W₀ in our tests."], "caution": "Some of these results are doubtful; see the notes after them.", "values": {"electron_mass_mₑ": 1.9, "electron_masses_by_direction_mₑ": {"along c": 1.1, "along a": 1.7, "along b": "over 50"}, "electron_density_of_states_mass_mₑ": 6.9, "effective_density_of_conduction_states_at_300_K_per_cm3": 4.6e+20, "conduction_bottom_at": "near k = (0.17, 0.07, 0.31)", "distance_to_the_next_conduction_band_eV": 0.0, "hole_mass_mₑ": 4.9, "hole_masses_by_direction_mₑ": {"along a": 2.3, "along b": 7.3, "along c": 22}, "hole_density_of_states_mass_mₑ": 11, "effective_density_of_valence_states_at_300_K_per_cm3": 9.7e+20, "valence_top_at": "Γ", "distance_to_the_next_valence_band_eV": 0.0}, "structure": {"cell": {"a": 4.781, "b": 12.738, "c": 6.418}, "sites": [["C", "4c", 0, 0.1237, 0.25], ["H", "8d", 0.1944, 0.2569, 0.1431], ["H", "8d", 0.1689, 0.3626, 0.553], ["H", "8d", 0.2388, 0.4559, 0.1896], ["O", "4c", 0, 0.0241, 0.25], ["O", "8d", 0.0835, 0.405, 0.1559], ["N", "8d", 0.1857, 0.1774, 0.136]], "relaxed_in": "r²SCAN+rVV10", "starting_structure": "a measured one from the Crystallography Open Database"}, "ground_state": {"method": "r²SCAN+rVV10", "program": "dft", "energy_above_hull_meV_per_atom": 275, "magnetic_order": "none"}, "notes_on_the_results": {"notes": ["Electrons, whose edge lies at a point near k = (0.17, 0.07, 0.31): 1.05 mₑ along c, 1.73 along a and 75 along b, with a harmonic mean of 1.94. Their density-of-states mass, with all bands and valleys, is 6.92 mₑ. At the edge's own wavevector, the next band lies 0.23 eV higher. Among the states within 0.1 eV of the edge, that vertical distance falls to zero.", "HSE06 puts the valence top at zone-boundary point k = (0.5, 0.5, 0), so the holes' masses may differ from these.", "The remaining notes are on the crystal's structure and ground state.", "Its volume ends 6% smaller than in the measured structure from which it began. The calculation leaves out thermal and zero-point expansion."], "on_the_method": {"known_error": "We have no test on crystals of molecules or on bands as narrow as its holes', whose masses depend strongly on the functional, and whose real carriers often hop as small polarons."}}, "run_times": {"this_property": ["r²SCAN+rVV10 single point with band energies, 6 runs (48 atoms, 24 k-points): from 13 s (bands at 36 k-points) to 27 s (bands at 320 k-points) on 16 vCPUs, summing to 2.1 min.", "r²SCAN+rVV10 single point with band energies (48 atoms, 24 k-points, bands at 1 k-point): 13 s on 4 vCPUs (Intel Xeon).", "BoltzTraP2, band interpolation and Boltzmann transport (48 atoms, 12 bands, 659 irreducible k-points): 19 s on 4 vCPUs (AMD EPYC).", "Together these used 35 vCPU-minutes."]}}